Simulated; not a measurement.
{"formula": "PaPuCl5", "space_group": "P2_1/m", "property": "relaxed structure and formation energy", "method": {"name": "r²SCAN+rVV10", "program": "dft", "known_error": "On compounds of Pa to Cm in our tests, with or without rVV10, it missed over 50 measured formation enthalpies by 0.07 to 0.08 eV per atom and 147 volumes by 2.2% on average."}, "notes": ["A learned potential took the relaxation's first steps, and DFT finished it. No distortion of lower symmetry was looked for, except any that an order of spins or orbitals brings, so the crystal may be unstable against one.", "The values with spin–orbit coupling rest on a further run, with no atom moved and the spins started along c. All the others leave it out. With Pa to Cm we haven't tested the coupling's effect on the formation energy against measurement, and it can differ much between functionals and between programs.", "The hull is built from a list of measured and predicted phases of these elements, in the same method. Most of those were relaxed by a learned potential and then loosely by DFT, which in a few left the potential's cell as it was.", "In our tests the cohesive energies of Th to Cm missed by up to 1 eV per atom.", "The density takes Pu's mass number as 244.", "A label such as Cl1 counts that element's sites, in the structure's order.", "Our list of phases has no other structure of this formula, so none was compared.", "Few compounds of Pa have been made, so a missing competing phase is likelier than usual.", "A partly filled 5f shell has several states in r²SCAN, and a calculation can end in one that is up to 0.1 eV per atom above the lowest, with another gap and another ranking of the magnetic orders.", "The moments on protactinium and plutonium are the spins alone, without the orbital moment, which opposes the spin and is usually as large or larger. The real moments on protactinium and plutonium, and their order, may be quite different, or they may vanish. With five 5f electrons plutonium's real moment is about 1 μB at most, and with six it is zero, so a larger spin here doesn't mean a larger real moment.", "Protactinium and plutonium have no stable isotopes, so this crystal is radioactive.", "Its two gaps alone don't show whether spin–orbit coupling has inverted the bands.", "r²SCAN+rVV10 can choose the wrong magnetic order, or give one to a crystal that really has none."], "caution": "Some of these results are doubtful; see the notes after them.", "values": {"formation_energy_eV_per_atom": -2.25, "energy_above_hull_meV_per_atom": 46, "cohesive_energy_eV_per_atom": 4.7, "band_gap_eV": 0.28, "gap_is_direct": false, "least_direct_gap_eV": 0.31, "density_g_per_cm3": 5.97, "volume_Å3_per_atom": 25.91, "magnetic_order": "ferromagnetic", "kind_of_order_is_decided_in_this_method": false, "net_moment_μB_per_formula_unit": 8.0, "formation_energy_with_spin_orbit_eV_per_atom": -2.208, "band_gap_with_spin_orbit_eV": 0.22, "dimensions_of_bonding": 3, "is_polar": false, "nearest_neighbours_Å": {"Pa–Cl": 2.77, "Pu–Cl": 2.84}, "neighbours": {"Pa": "7 Cl at 2.77 to 2.95 Å", "Pu": "8 Cl (7 at 2.84 to 2.91 and 1 at 3.33 Å)", "Cl1": "2 Pa at 2.79 Å (89° apart) and 1 Pu at 3.33 Å", "Cl2 and Cl3": "1 Pa at 2.77 to 2.78 Å and 2 Pu at 2.87 to 2.88 Å", "Cl4": "3 Pu (2 at 2.84 and 1 at 2.91 Å)", "Cl5": "3 Pa (2 at 2.87 and 1 at 2.95 Å)"}, "shortest_distances_of_other_pairs_Å": {"Pa–Pu": 3.89, "Pa–Pa": 3.93, "Pu–Pu": 3.93}, "lowest_mixture_of_other_formulas": [{"formula": "Pu2Cl5", "space_group": "C2/c", "share_of_atoms": 0.5, "formation_energy_eV_per_atom": -2.505, "structure_is_from": "OQMD"}, {"formula": "PaCl3", "space_group": "P6_3/m", "share_of_atoms": 0.476, "formation_energy_eV_per_atom": -2.192, "structure_is_by_analogy": true}, {"formula": "Pa", "share_of_atoms": 0.024}], "energy_above_that_mixture_meV_per_atom": 46}, "structure": {"cell": {"a": 7.415, "b": 3.927, "c": 12.46, "beta": 88.96}, "sites": [["Pa", "2e", 0.0782, 0.25, 0.1646], ["Pu", "2e", 0.5813, 0.25, 0.6609], ["Cl", "2e", 0.1702, 0.25, 0.7729], ["Cl", "2e", 0.1424, 0.25, 0.3829], ["Cl", "2e", 0.4533, 0.25, 0.172], ["Cl", "2e", 0.6464, 0.25, 0.4298], ["Cl", "2e", 0.8135, 0.25, 0.9912]], "relaxed_in": "r²SCAN+rVV10", "before_relaxation": {"source": "a calculated one from the Alexandria database", "space_group": "P2_1/m", "cell": {"a": 8.228, "b": 3.857, "c": 13.158, "beta": 96.36}, "sites": [["Pa", "2e", 0.0798, 0.25, 0.1571], ["Pu", "2e", 0.6, 0.25, 0.6449], ["Cl", "2e", 0.1358, 0.25, 0.7904], ["Cl", "2e", 0.1482, 0.25, 0.3694], ["Cl", "2e", 0.4216, 0.25, 0.1947], ["Cl", "2e", 0.6381, 0.25, 0.4306], ["Cl", "2e", 0.8221, 0.25, 0.9846]]}}, "notes_on_the_results": {"notes": ["Through its 7 Cl, Pa shares edges with 4 Pa and 2 Pu, and corners with 2 Pu. Through its 8 Cl, Pu shares faces with 2 Pu, edges with 2 Pa and 2 Pu, and corners with 2 Pa.", "The crystal's strongest bonds, judged by their lengths, formed layers before its relaxation, and now form a three-dimensional network. A bond that joins them, Pu–Cl, has shortened from 4.46 to 3.33 Å.", "The formation energy is relative to tetragonal Pa, distorted δ-Pu (not its usual form, antiferromagnetic in r²SCAN+rVV10, unlike the real metal) and Cl₂ molecules.", "The magnetic order is undecided, since the runs disagree on how the lowest states rank.", "The magnetic order is in doubt, since the runs that ranked the orders may have filled the orbitals differently.", "An earlier run with moments ended about 48 meV per atom below the ground state that is given, in a state of the electrons that the final runs didn't find again. So the crystal's energy is probably too high by about that, and the differences between its magnetic orders are in doubt.", "The band gap is indirect, from Γ to a point near k = (0.5, 0.17, 0.5). Both edges of the gap belong to the majority spin. The least direct gap within one spin lies at Γ. r²SCAN puts the filled 5f levels of protactinium and plutonium too high and the empty ones too low, so the real gap may be much wider than r²SCAN's, as it was by 1.5 to 2 eV in our tests of three dioxides. Here k is in the reciprocal axes of the conventional cell."]}, "run_times": {"relaxation_and_ground_state": ["The learned potential PET-OMat, first guess at the structure, which DFT may not use (14 atoms): 9 s on 4 vCPUs (Intel Xeon).", "r²SCAN+rVV10 single point, 2 runs (14 atoms, spin-polarised): 1.9 min (32 k-points, light settings) and 2.4 min (24 k-points) on 4 vCPUs (AMD EPYC).", "r²SCAN+rVV10 single point, 33 runs (spin-polarised): from 44 s (14 atoms, 40 k-points, light settings) to 29 min (28 atoms, 60 k-points) on 16 vCPUs, summing to 2.2 h.", "r²SCAN+rVV10 single point, 3 runs (28 atoms, 132 k-points, spin-polarised): 11 to 41 min each on 32 vCPUs, summing to 77 min.", "r²SCAN+rVV10 relaxation, 8 runs (spin-polarised): from 3.7 min (28 atoms, 28 k-points, 4 steps) to 11 min (28 atoms, 56 k-points, 7 steps) on 16 vCPUs (AMD EPYC), summing to 56 min.", "r²SCAN+rVV10 relaxation, 5 runs (28 atoms, spin-polarised): from 13 min (28 k-points, 6 steps) to 49 min (132 k-points, 6 steps) on 32 vCPUs (AMD EPYC), summing to 2.3 h.", "r²SCAN+rVV10 single point with band energies, 3 runs (14 atoms, spin-polarised): from 90 s (36 k-points, bands at 19 k-points) to 4.0 min (120 k-points, bands at 125 k-points) on 16 vCPUs, summing to 7.2 min.", "r²SCAN+rVV10+SOC single point with band energies, 2 runs (14 atoms, 36 k-points): 5.8 min (bands at 19 k-points) and 15 min (with a search for the band edges over many further k-points) on 16 vCPUs (AMD EPYC).", "Together these used 173 vCPU-hours."]}}